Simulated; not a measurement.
{"formula": "Cs2ZnGe3Te8", "space_group": "P2_12_12_1", "property": "relaxed structure and ground state", "method": {"name": "RPBE", "program": "dft", "in_general": "The crystal is relaxed with density functional theory in a plane-wave PAW code, using RPBE, a GGA functional, with spin. DFT starts from a learned potential's guess (PET-MAD or PET-OMat) where that lies near the starting structure, and from the starting structure too where the guess goes far. A few collinear magnetic orders are tried wherever a moment survives, and the relaxation keeps the starting symmetry unless such an order lowers it. All this is at 0 K, for perfectly ordered crystals, without zero-point energy, spin–orbit coupling, a Hubbard U or long-range dispersion forces.", "caveats": ["Spin–orbit coupling, which is left out, may narrow this gap. In our tests on 257 tellurides, pooled over methods from PBE and r²SCAN to hybrids and G₀W₀, it took 0.2 eV off the gap in the median, and up to 0.6."]}, "structure": {"cell": {"a": 8.528, "b": 16.683, "c": 19.117}, "sites": [["Cs", "4a", 0.2484, 0.0884, 0.4566], ["Cs", "4a", 0.2503, 0.7779, 0.3475], ["Zn", "4a", 0.0117, 0.0194, 0.1608], ["Ge", "4a", 0.007, 0.4954, 0.8369], ["Ge", "4a", 0.2382, 0.5532, 0.5184], ["Ge", "4a", 0.2321, 0.5635, 0.1682], ["Te", "4a", -0.001, 0.9027, 0.5484], ["Te", "4a", -0.003, 0.8919, 0.7701], ["Te", "4a", 0.0134, 0.1223, 0.2711], ["Te", "4a", 0.0161, 0.1067, 0.0399], ["Te", "4a", 0.2454, 0.3934, 0.5338], ["Te", "4a", 0.2385, 0.4155, 0.3342], ["Te", "4a", 0.2416, 0.0871, 0.6655], ["Te", "4a", 0.2359, 0.4042, 0.1539]], "relaxed_in": "RPBE", "starting_structure": "a measured one from the Crystallography Open Database", "before_relaxation": {"space_group": "P2_12_12_1", "cell": {"a": 8.134, "b": 13.114, "c": 18.826}, "sites": [["Cs", "4a", 0.2474, 0.1158, 0.4498], ["Cs", "4a", 0.2467, 0.8198, 0.3487], ["Zn", "4a", 0.0118, 0.0002, 0.1543], ["Ge", "4a", 0.004, 0.5141, 0.847], ["Ge", "4a", 0.2366, 0.57, 0.517], ["Ge", "4a", 0.2428, 0.5558, 0.1761], ["Te", "4a", 0.0087, 0.8841, 0.5472], ["Te", "4a", 0.0134, 0.8905, 0.7621], ["Te", "4a", 0.0201, 0.1203, 0.268], ["Te", "4a", 0.0296, 0.1245, 0.0426], ["Te", "4a", 0.2394, 0.3754, 0.5457], ["Te", "4a", 0.2402, 0.3736, 0.3427], ["Te", "4a", 0.2434, 0.1342, 0.6518], ["Te", "4a", 0.2457, 0.3614, 0.1473]]}}, "values": {"volume_Å3_per_atom": 48.56, "density_g_per_cm3": 3.83, "formation_energy_eV_per_atom": -0.451, "band_gap_eV": 0.7, "least_direct_gap_eV": 0.7, "magnetic_order": "none"}, "measured": ["The calculation began from the structure of COD 4001808 (Morris et al., Chemistry of Materials, 2013, doi:10.1021/cm401817r)."], "notes_on_the_results": {"notes": ["Relaxed Cs₂ZnGe₃Te₈: space group P2_12_12_1, 56 atoms in the primitive cell, 48.56 Å³ per atom, 3.83 g/cm³", "Neighbours: Cs1 has 7 Te at 3.99 to 4.30 Å. Cs2 has 9 Te at 4.11 to 4.87 Å and 1 Zn at 4.86 Å. Zn has 4 Te at 2.72 to 2.76 Å [ZnTe₄ tetrahedron, angles 101 to 112°]. Ge1, Ge2 and Ge3 have 4 Te at 2.59 to 2.69 Å [GeTe₄ tetrahedron, angles 99 to 116°]. Te1 has 2 Ge at 2.67 and 2.68 Å (102° apart) and 3 Cs (1 at 4.15, 1 at 4.19 and 1 at 4.87 Å). Te2 and Te5 have 2 Ge at 2.65 to 2.68 Å (81 to 98° apart) and 2 Cs at 4.18 to 4.30 Å. Te3 and Te7 have 1 Ge at 2.59 to 2.61 Å, 1 Zn at 2.72 to 2.76 Å (Ge–Te–Zn 96 to 104°) and 2 Cs at 3.99 to 4.15 Å. Te4 has 1 Ge at 2.60 Å, 1 Zn at 2.73 Å (Ge–Te–Zn 100°) and 3 Cs (1 at 4.14, 1 at 4.24 and 1 at 4.60 Å). Te6 has 1 Ge at 2.63 Å and 1 Zn at 2.75 Å (Ge–Te–Zn 106°). Te8 has 2 Ge at 2.67 and 2.69 Å (81° apart) and 2 Cs at 4.65 and 4.86 Å. The shortest Ge–Ge distance is 3.47 Å and Zn–Ge 3.94 Å.", "DFT ends in this structure from a learned potential's guess, which lay near the starting structure.", "Formation energy: −0.451 eV per atom, from bcc Cs (space group Im-3m), hcp Zn (space group P6_3/mmc), Ge (space group Fd-3m) and trigonal Te (space group P3_121).", "Magnetism: no moments survive from a start with parallel spins.", "Band gap (RPBE): 0.70 eV, direct, at Γ. Spin–orbit coupling, which is left out, may narrow this gap. In our tests on 257 tellurides, pooled over methods from PBE and r²SCAN to hybrids and G₀W₀, it took 0.2 eV off the gap in the median, and up to 0.6."]}, "run_times": {"this_calculation": ["The learned potential PET-MAD, first guess at the structure, which DFT may not use (56 atoms): 23 s on 4 vCPUs (AMD EPYC).", "RPBE single point, 2 runs (56 atoms): 44 s (6 k-points, spin-polarised) and 3.3 min (32 k-points) on 16 vCPUs.", "RPBE relaxation, 3 runs (56 atoms): from 89 s (16 k-points, 2 steps) to 5.2 min (12 k-points, 14 steps) on 16 vCPUs, summing to 9.7 min.", "RPBE single point with band energies, 3 runs (56 atoms, 8 k-points): from 86 s (bands at 15 k-points) to 6.5 min (bands at 48 k-points) on 16 vCPUs, summing to 12 min.", "Together these used 7.0 vCPU-hours."]}}